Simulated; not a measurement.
{"formula": "UN", "space_group": "Fm-3m", "property": "relaxed structure and ground state", "method": {"name": "vdW-DF-cx", "program": "VASP 6.6.1", "in_general": "The crystal is relaxed with density functional theory in VASP, a plane-wave PAW code, using vdW-DF-cx, a nonlocal van der Waals functional, with spin. DFT starts from a learned potential's guess (PET-MAD or PET-OMat) where that lies near the starting structure, and from the starting structure too where the guess goes far. A few collinear magnetic orders are tried wherever a moment survives, and the relaxation keeps the starting symmetry unless such an order lowers it. All this is at 0 K, for perfectly ordered crystals, without zero-point energy, spin–orbit coupling or a Hubbard U. VASP gives the energies, forces and stresses, and our own optimiser moves the atoms and the cell, with the stress corrected for the finite cutoff.", "caveats": ["The moments on uranium are the spins alone, without the orbital moment, which opposes the spin and is usually as large or larger. The real moments on uranium, and their order, may be quite different, and in many such metals they vanish.", "Spin–orbit coupling, which is left out, splits the 5f bands of uranium, and DFT can miss strong correlation in them, so the real states at the Fermi level may be quite different.", "A partly filled f shell can have several states, which VASP didn't search, so this one may not be the lowest. We haven't tested this functional against measurements on such crystals."]}, "notes": ["The moments on uranium are the spins alone, without the orbital moment, which opposes the spin and is usually as large or larger. The real moments on uranium, and their order, may be quite different, and in many such metals they vanish.", "Uranium has no stable isotope, so this crystal is radioactive.", "A partly filled f shell can have several states, which VASP didn't search, so this one may not be the lowest. We haven't tested this functional against measurements on such crystals."], "caution": "Some of these results are doubtful; see the notes after them.", "structure": {"cell": {"a": 4.826}, "sites": [["U", "4a", 0, 0, 0], ["N", "4b", 0.5, 0.5, 0.5]], "relaxed_in": "vdW-DF-cx", "starting_structure": "a measured one from the Crystallography Open Database", "before_relaxation": {"space_group": "Fm-3m", "cell": {"a": 4.89}, "sites": [["U", "4a", 0, 0, 0], ["N", "4b", 0.5, 0.5, 0.5]]}}, "values": {"volume_Å3_per_atom": 14.05, "density_g_per_cm3": 14.89, "formation_energy_eV_per_atom": -1.445, "band_gap_eV": 0.0, "magnetic_order": "ferromagnetic", "net_spin_moment_μB_per_formula_unit": 1.23, "largest_atomic_spin_moment_μB": 1.02}, "measured": ["Measured at an unlisted temperature: a = 4.890 Å (Monatshefte für Chemie 110, 1109, 1979; COD 1537957). The relaxed volume is 3.9% smaller."], "notes_on_the_results": {"notes": ["Relaxed UN: space group Fm-3m, 2 atoms in the primitive cell, 14.05 Å³ per atom, 14.89 g/cm³", "Neighbours: U has 6 N at 2.41 Å and 12 U at 3.41 Å [UN₆ octahedron]. N has 6 U at 2.41 Å.", "Formation energy: −1.445 eV per atom, from α-U (space group Cmcm) and N₂ molecules.", "Magnetism: ferromagnetic, with a net moment of 1.23 μB per formula unit (μ₀M = 0.512 T). The pairs that N bridges at over 140° are U–N–U at 4.83 Å (180°). The moments within atomic spheres, whose radii are about 0.4 of each atom's shortest bond and so grow with it, are U 1.02, N −0.06 μB.", "This is the lowest state found from 15 collinear starts. On the structure relaxed from parallel spins, rougher runs with fewer k-points give the states these energies in meV per U, by the share of U–U pairs that are opposed: parallel, 0; 1/3 at 3.41 Å and 1/3 at 4.82 Å, +17.9; 1/4 at 3.41 Å and half at 4.82 Å, +20; 2/3 at 3.41 Å and none at 4.82 Å (0.8 μB on U), +36; half at 3.41 Å and all at 4.82 Å, +41. With each relaxed and with the full k-points, the best other state of short period lies 35 meV per U higher. An order that turns over less often, as with two layers up and two down, or unevenly, as with one spin in four, lies closer to parallel spins, at +17.1 meV per U with the full k-points, but isn't counted as the best other state. The list leaves out further states, from +60 up.", "The fillings of the 5f orbitals in these states weren't compared, so some of the difference between them may not be a coupling of the spins. A test from parallel spins can end in the filling that they have here, and so can't rule that out.", "Band gap (vdW-DF-cx): none, so it is a metal. The density of states at the Fermi level, averaged over about 0.1 eV, is 1.95 per eV per atom. Its spin polarisation is 68%, in favour of the majority spin. Spin–orbit coupling, which is left out, splits the 5f bands of uranium, and DFT can miss strong correlation in them, so the real states at the Fermi level may be quite different."]}, "run_times": {"this_calculation": ["VASP, vdW-DF-cx single point, 21 runs: from 10 s (2 atoms, 11×11×11 k-mesh, light settings) to 3.5 min (8 atoms, 1,024 k-points, spin-polarised) on 16 vCPUs, summing to 19 min.", "The learned potential PET-OMat, finite-difference Hessian to precondition DFT's relaxation, 6 runs: from 8 s (2 atoms) to 10 s (8 atoms) on 4 vCPUs (AMD EPYC), summing to 55 s.", "VASP, vdW-DF-cx relaxation, 6 runs (spin-polarised): from 68 s (2 atoms, 16×16×16 k-mesh, 3 steps) to 5.1 min (4 atoms, 1,936 k-points, 3 steps) on 16 vCPUs (AMD EPYC), summing to 17 min.", "VASP, vdW-DF-cx single point with band energies (2 atoms, 16×16×16 k-mesh, bands at 145 k-points, spin-polarised): 39 s on 16 vCPUs (Intel Xeon).", "Together these used 9.8 vCPU-hours."]}}